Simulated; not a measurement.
{"formula": "Pb2(VO)3(SeO3)5", "space_group": "Pnma", "property": "relaxed structure and ground state", "method": {"name": "r²SCAN", "program": "dft", "spin_orbit_shift_from": {"band gap": "r²SCAN+SOC", "formation energy": "r²SCAN+SOC"}, "in_general": "The crystal is relaxed with density functional theory in a plane-wave PAW code, using r²SCAN, a meta-GGA functional, with spin. DFT starts from a learned potential's guess (PET-MAD or PET-OMat) where that lies near the starting structure, and from the starting structure too where the guess goes far. A few collinear magnetic orders are tried wherever a moment survives, and the relaxation keeps the starting symmetry unless such an order lowers it. All this is at 0 K, for perfectly ordered crystals, without zero-point energy, spin–orbit coupling, a Hubbard U or long-range dispersion forces."}, "structure": {"cell": {"a": 17.004, "b": 10.737, "c": 9.056}, "sites": [["Pb", "4c", 0.1912, 0.25, 0.1216], ["Pb", "4c", 0.2827, 0.25, 0.6412], ["V", "4c", 0.4776, 0.25, 0.5203], ["V", "8d", 0.1574, 0.5067, 0.4697], ["Se", "4c", 0.0615, 0.25, 0.6005], ["Se", "8d", 0.0461, 0.0195, 0.1831], ["Se", "8d", 0.1863, 0.5201, 0.8239], ["O", "4c", 0.04, 0.25, 0.7791], ["O", "4c", 0.4293, 0.25, 0.3677], ["O", "8d", 0.0572, 0.116, 0.0323], ["O", "8d", 0.0851, 0.6011, 0.4592], ["O", "8d", 0.0899, 0.6129, 0.1166], ["O", "8d", 0.1212, 0.0852, 0.2825], ["O", "8d", 0.1298, 0.1298, 0.6025], ["O", "8d", 0.215, 0.5652, 0.6485], ["O", "8d", 0.2422, 0.6229, 0.9184], ["O", "8d", 0.2489, 0.6015, 0.3612]], "relaxed_in": "r²SCAN", "starting_structure": "a measured one from the Crystallography Open Database", "before_relaxation": {"space_group": "Pnma", "cell": {"a": 17.013, "b": 10.71, "c": 9.059}, "sites": [["Pb", "4c", 0.1918, 0.25, 0.1327], ["Pb", "4c", 0.2823, 0.25, 0.644], ["V", "4c", 0.4787, 0.25, 0.5202], ["V", "8d", 0.1573, 0.5075, 0.4729], ["Se", "4c", 0.0622, 0.25, 0.6052], ["Se", "8d", 0.0455, 0.0188, 0.1835], ["Se", "8d", 0.1869, 0.519, 0.8268], ["O", "4c", 0.0421, 0.25, 0.7823], ["O", "4c", 0.4294, 0.25, 0.3704], ["O", "8d", 0.058, 0.1164, 0.0352], ["O", "8d", 0.0869, 0.605, 0.4687], ["O", "8d", 0.0887, 0.6137, 0.1181], ["O", "8d", 0.1191, 0.0821, 0.2867], ["O", "8d", 0.1292, 0.1309, 0.6037], ["O", "8d", 0.2156, 0.5633, 0.6531], ["O", "8d", 0.2422, 0.6227, 0.9207], ["O", "8d", 0.2488, 0.6019, 0.3646]]}}, "values": {"volume_Å3_per_atom": 14.76, "density_g_per_cm3": 5.02, "formation_energy_eV_per_atom": -1.496, "cohesive_energy_eV_per_atom": 4.48, "band_gap_eV": 1.83, "least_direct_gap_eV": 1.83, "formation_energy_with_spin_orbit_eV_per_atom": -1.468, "band_gap_with_spin_orbit_eV": 1.82, "magnetic_order": "antiferromagnetic", "net_spin_moment_μB_per_formula_unit": 0.0, "largest_atomic_spin_moment_μB": 0.7}, "measured": ["The calculation began from the structure of COD 4315914 (Li et al., Inorganic Chemistry, 2010, doi:10.1021/ic100462r)."], "notes_on_the_results": {"notes": ["Relaxed Pb₂(VO)₃(SeO₃)₅: space group Pnma, 112 atoms in the primitive cell, 14.76 Å³ per atom, 5.02 g/cm³", "Neighbours: Pb1 has 8 O at 2.56 to 3.02 Å [2 more O at 3.22 Å]. Pb2 has 8 O at 2.47 to 2.92 Å. V1 and V2 have 6 O (1 at 1.60 to 1.61 and 5 at 1.95 to 2.25 Å) [VO₆ octahedron, uneven bonds, angles 69 to 109°]. Se1, Se2 and Se3 have 3 O at 1.66 to 1.74 Å [SeO₃ trigonal pyramid]. O1 has 1 Se at 1.66 Å and 1 V at 2.10 Å (Se–O–V 162°). O2 and O4 have 1 V at 1.60 to 1.61 Å. O3, O5, O6 and O8 have 1 Se at 1.71 to 1.73 Å, 1 V at 1.99 to 2.06 Å (Se–O–V 117 to 123°) and 1 Pb at 2.56 to 2.81 Å. O7 has 1 Se at 1.74 Å, 1 V at 1.95 Å (Se–O–V 135°) and 1 Pb at 2.92 Å. O9 has 1 Se at 1.69 Å, 1 V at 2.25 Å and 1 Pb at 2.47 Å. O10 has 1 Se at 1.74 Å, 1 V at 2.10 Å (Se–O–V 101°) and 2 Pb at 2.61 and 3.02 Å. The shortest Pb–V distance is 3.49 Å.", "Formation energy: −1.496 eV per atom, from fcc Pb (space group Fm-3m), bcc V (space group Im-3m), trigonal Se (space group P3_121) and O₂ molecules.", "Magnetism: undecided, since the lowest states are too close to rank with confidence. One has a net moment of 1.0 μB per formula unit, and the results here are for another, which is antiferromagnetic, with no net moment. Spins are opposed in all of the V2–V2 pairs at 5.23 Å and in half of the V1–V2 pairs at 5.35 Å. The moments within atomic spheres, whose radii are about 0.4 of each atom's shortest bond and so grow with it, are V1 ±0.70, V2 ±0.69, O2 ±0.11, O4 ±0.11 μB. A doubled cell would be over our limit of 160 atoms, so spins that are one cell apart were parallel in every start.", "This is the lowest state found from 45 collinear starts. On the structure relaxed from parallel spins, rougher runs with fewer k-points give the states these energies in meV per V, by the share of pairs that are opposed: this order (all of V2–V2 at 5.23 Å, half of V1–V2 at 5.35 Å and all of V2–V2 at 5.38 Å), −1.3; all of V2–V2 at 5.23 Å, half of V1–V2 at 5.35 Å and none of V2–V2 at 5.38 Å, −1.2; half of V2–V2 at 5.23 Å, 3/4 of V1–V2 at 5.35 Å and half of V2–V2 at 5.38 Å, −1.2; parallel, 0. With the full k-points, and relaxed only where that promised a gain, this state lies 1.3 meV per V below parallel spins. Relaxing this order promised next to no gain, so its structure is the one to which the parallel start relaxed. The gap depends on the order: in r²SCAN and on the same k-points, the other state, with a net moment of 1.0 μB per formula unit, has a gap that is 0.09 eV narrower. In the rougher runs, an opposed order at −1.3 meV per V has a gap in r²SCAN that is 0.17 eV wider than parallel spins'. The list leaves out further states, from −1.1 up.", "Band gap (r²SCAN): 1.83 eV, direct, at Γ. The valence bands are as high at the zone-boundary point k = (0, 0.5, 0.5), to within 0.01 eV. Here k is in the reciprocal axes of the conventional cell.", "Band gap in r²SCAN, with spin–orbit coupling: 1.82 eV, against 1.83 eV without it.", "Spin moments in μB with the coupling (and without it, on the same k-mesh), given without their signs, and started from the ground state's own along c: V 0.69 (0.70). Orbital moments aren't counted.", "In r²SCAN the coupling raises the formation energy by 0.028 eV per atom, to −1.468."]}, "run_times": {"this_calculation": ["The learned potential PET-OMat, first guess at the structure, which DFT may not use (112 atoms): 21 s on 4 vCPUs (AMD EPYC).", "r²SCAN single point, 51 runs (112 atoms): from 25 s (4 k-points, spin-polarised, light settings) to 19 min (24 k-points, spin-polarised) on 16 vCPUs, summing to 93 min.", "r²SCAN relaxation (112 atoms, 8 k-points, spin-polarised, 9 steps): 8.0 min on 16 vCPUs (Intel Xeon).", "r²SCAN single point with band energies, 2 runs (112 atoms, 24 k-points, spin-polarised): 9.6 min (bands at 39 k-points) and 12 min (bands at 21 k-points) on 16 vCPUs (Intel Xeon).", "r²SCAN+SOC single point with band energies (112 atoms, 4 k-points, bands at 12 k-points): 3.5 h on 16 vCPUs (Intel Xeon).", "Together these used 89 vCPU-hours."]}}